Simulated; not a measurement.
{"formula": "K2GeI2Cl2", "space_group": "I4/mmm", "property": "refractive index and optical absorption", "method": {"name": "r²SCAN+rVV10 by independent particles, moved to HSE06's gap, without excitons, local fields, phonons or spin–orbit coupling", "program": "dft", "known_error": "In our tests on 54 crystals with direct gaps over 1.2 eV, it missed the refractive index measured below the gap by 3% on average, while Abbe numbers were about a quarter too high, and absorption near the edge was often only half the measured."}, "notes": ["If p, d or f levels of I form a band edge, spin–orbit coupling mixes them, which can shrink the spread between polarisations.", "The onsets share the error of HSE06's gap. In our tests on 31 oxides and halides of Zn, Cd, Ga, In, Ge, Sn or Sb, HSE06's gap was nearly always narrower than the measured one, by 0.55 eV on average.", "If this is a halide perovskite, its gap with the coupling is far too narrow: in our tests by 0.5 eV with germanium, and in static cubic cells by 1.1 to 2.1 with tin and 1.5 with lead.", "Coordinates of k are in the reciprocal axes of the conventional cell.", "The remaining notes are on the crystal's structure and ground state.", "The gap of a halide in r²SCAN+rVV10 is typically 25 to 35% too narrow, by our tests."], "caution": "Some of these results are doubtful; see the notes after them.", "values": {"refractive_index_at_long_wavelengths": 2.15, "electronic_permittivity": 4.64, "refractive_index_at_589_nm": 2.59, "refractive_index_at_589_nm_by_polarisation": {"across c": 2.72, "along c": 2.32}, "birefringence_at_long_wavelengths": 0.015, "birefringence_at_589_nm": 0.401, "abbe_number": null, "onset_of_direct_absorption_at_1_per_μm_eV": 1.98, "onset_above_band_gap_eV": 0.0, "onset_of_direct_absorption_at_10_per_μm_eV": 2.78, "direct_absorption_at_589_nm_per_μm": 8.6, "efficiency_of_an_ideal_solar_cell_0.5_μm_thick_by_direct_absorption_percent": 23.1}, "structure": {"cell": {"a": 5.177, "c": 17.541}, "sites": [["K", "4e", 0, 0, 0.3727], ["Ge", "2a", 0, 0, 0], ["I", "4e", 0, 0, 0.1701], ["Cl", "4c", 0, 0.5, 0]], "relaxed_in": "r²SCAN+rVV10", "starting_structure": "a calculated one from the Open Quantum Materials Database"}, "ground_state": {"method": "r²SCAN+rVV10", "program": "dft", "energy_above_hull_meV_per_atom": 29, "magnetic_order": "none"}, "notes_on_the_results": {"notes": ["Every transition is moved up by 0.42 eV, which makes the least direct gap 1.98 eV, as in HSE06. That is also its band gap.", "The transition across r²SCAN+rVV10's least direct gap, at the zone-boundary point k = (0.5, 0.5, 0), is allowed: its Kane energy 2|p|²/m is 3.43 eV, as a mean over polarisations (5.1 across c and 0.00 along c). Another strong transition lies only 0.12 eV higher, and isn't counted.", "Some polarisation reaches 1 per μm at 1.98 eV, and at 3.12 eV all of them do, a spread of 1.14 eV. By axis, it is first reached at 1.98 eV across c and 3.12 eV along c.", "Up to 9 eV, the mean ε₂, smoothed by 0.1 eV, has peaks of 2.6 at 3.4 eV, 6.1 at 4.6 eV, 5.5 at 7.5 eV and 4.3 at 8.2 eV.", "Light of 589 nm lies above the direct gap, so the index there is the real part of a complex one, which we haven't tested and which can change fast with the wavelength. The mean index doesn't rise from 656 nm to 486, where it is 2.46 and 2.29, so it has no Abbe number.", "Sunlight (AM1.5G) offers 15.1 mA/cm² above the band gap of 1.98 eV, of which a film 500 nm thick on a mirror, with no reflection at its front, absorbs 15.0. With only the radiative loss of a perfect absorber with that gap, a film's efficiency would be 23.1%.", "Spin–orbit coupling, which is left out, narrows the least direct gap by 0.07 eV, and may move the onsets by as much."]}, "run_times": {"this_property": ["HSE06 single point with band energies (7 atoms, 75 k-points, bands at 2 k-points): 18 s on 16 vCPUs (Intel Xeon).", "r²SCAN+rVV10 single point with independent-particle optics (7 atoms, 64 k-points, 81 bands, k·p interpolation between the k-points): 39 s on 4 vCPUs (Intel Xeon).", "r²SCAN+rVV10 single point with independent-particle optics (7 atoms, 64 k-points, 1 k-point for the optics, 15 empty bands): 19 s on 4 vCPUs (Intel Xeon).", "Together these used 8.7 vCPU-minutes."]}}